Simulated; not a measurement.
{"formula": "Ag2MgSiSe3S", "space_group": "Cm", "property": "lattice thermal conductivity", "of": {"temperature_K": 600}, "method": {"name": "the phonons' Boltzmann equation with three-phonon, four-phonon and isotope scattering, and wave-like tunnelling between branches, on forces from r²SCAN", "program": "The DFT code, phono3py 4.13 and FourPhonon 1.3, with our own scripts for the force constants", "known_error": "In our tests near 300 K, some in PBEsol, crystals that were too anharmonic for this method or had imaginary modes came out at 0.3 to 4 times the measured value."}, "notes": ["Se and S are ordered here on sites with like surroundings, over which a real sample may mix them at random. The conductivity is the ordered model's. Scattering by disorder is left out, so the disordered alloy's may be several times lower, above all where it mixes unlike masses.", "An element's sites are numbered in the order in which the structure lists them.", "Wavevectors q are in the reciprocal axes of the conventional cell.", "The remaining notes are on the crystal's structure and ground state.", "r²SCAN puts Cu's and Ag's filled d levels too high, so such a compound's gap is typically 0.6 to 1.1 eV too narrow, and can close."], "caution": "Some of these results are doubtful; see the notes after them.", "structure": {"cell": {"a": 7.998, "b": 8.095, "c": 7.183, "beta": 123.52}, "sites": [["Ag", "4b", 0, 0.2327, 0], ["Mg", "2a", 0.4898, 0, 0.482], ["Si", "2a", 1.0006, 0, 0.4858], ["Se", "2a", 0.6573, 0, 0.2548], ["Se", "4b", 0.1082, 0.2273, 0.7121], ["S", "2a", 0.1167, 0, 0.2787]], "relaxed_in": "r²SCAN", "starting_structure": "a calculated one from the Open Quantum Materials Database"}, "values": {"conductivity_W_per_m_K": null}, "ground_state": {"method": "r²SCAN", "program": "dft", "energy_above_hull_meV_per_atom": 53, "magnetic_order": "none"}, "notes_on_the_results": {"notes": ["The conductivity isn't settled, since in displacements as large as thermal motion's at 600 K the cubic forces are 30.5% of the harmonic ones, and we trust force constants of the lattice at rest only up to 30%. The fitted force constants give no imaginary phonon.", "Its phonons' widths are on average 16.9% of their frequencies, counting none as over 100%, where we trust this perturbation theory only up to 8%. Without four-phonon scattering, whose calculated rates are unsure once they are so high, the mean width would be 10.4%. The solution itself came to 0.46 W/(m K), as a mean over directions. That and the figures below may be far off, and count as no values. In our tests, crystals that were too anharmonic mostly came out at 0.4 to 0.9 times their measured conductivities, but CuI at 4 times. The force constants were fitted to the forces in 178 randomly displaced supercells, with Born charges found by perturbation theory with r²SCAN.", "By direction, the solution came to 0.53 W/(m K) along a, 0.45 along b and 0.43 along c, and its principal values are 0.39, 0.45 and 0.53. The lowest lies 1° from the normal to a and b.", "The heat capacity is 1.67 MJ/(m³ K). In displacements as large as classical thermal motion's, the cubic forces are 30% of the harmonic ones. The strongest bonds set that figure, which says little of a loosely held atom. Over all the modes, most of which carry little heat, the phonons' widths are on average 16.9% of their frequencies, and would be 10.4% without four-phonon scattering. Four-phonon collisions make 39% of the scattering of those that carry the heat.", "Half of the heat is carried by phonons below 34 cm⁻¹, and nine tenths below 162, in a spectrum that reaches 494 and whose widest gap runs from 319 to 390. Half is carried by free paths of over 1.7 nm, in modes that hold 1.2% of the heat capacity. Half is carried by phonons that are faster than 1.7 km/s, and half by those that live longer than 1.0 ps. These medians follow whichever modes still carry the heat, so more scattering can raise them.", "By frequency, in steps of 50 cm⁻¹ from zero, the shares of the heat are 56, 25, 8, 2, 1, 2 and 0%, with 5% above 350. By branch, counted from the lowest at each wavevector, the first 6 carry 16, 25, 13, 2, 2 and 3%, and the other 18 together 40%.", "These are the 8 modes with the largest shares of the heat on this mesh of 1,458 wavevectors, each with its number of equivalent wavevectors, its frequency, speed and lifetime, and their joint share: branch 3 at q = (0, 0, 1/9), ×2, 24 cm⁻¹, 3.8 km/s, 7.3 ps, 2.8%; branch 2 at q = (1/9, 0, 0), ×2, 10 cm⁻¹, 1.8 km/s, 32 ps, 2.5%; branch 2 at q = (0, 1/9, 0), ×2, 10 cm⁻¹, 2.3 km/s, 23 ps, 2.5%; branch 2 at q = (0, 1/9, 1/9), ×4, 13 cm⁻¹, 1.7 km/s, 16 ps, 1.9%; branch 1 at q = (1/9, 0, −1/9), ×2, 9 cm⁻¹, 1.6 km/s, 29 ps, 1.8%; branch 1 at q = (1/9, 1/9, −1/9), ×4, 12 cm⁻¹, 1.7 km/s, 16 ps, 1.8%; branch 2 at q = (1/9, 0, −1/9), ×2, 9 cm⁻¹, 1.6 km/s, 28 ps, 1.8%; branch 2 at q = (0, 0, 1/9), ×2, 11 cm⁻¹, 1.7 km/s, 22 ps, 1.7%. The modes nearest Γ also stand for the longer waves that the mesh misses, so their shares, and those of the lowest frequencies, depend on the mesh. The four-phonon rates are sampled at random, so the lifetime and share of a mode that is scattered mostly that way can be far off.", "It would be 39% higher without four-phonon scattering, 1% higher with one isotope of each element, and the same by relaxation times, which treat every collision as resisting the flow. Tunnelling between modes gives 52% of it, or 0.23 W/(m K), which is left out of the shares of the heat above. Our own correction for the longest sound waves, which phono3py's mesh samples poorly, gives 6% of the conductivity. In grains of 100 nm, whose walls scatter every phonon, it is 0.43 W/(m K), or 93% as much. Of the heat in those grains, tunnelling aside, half is carried below 46 cm⁻¹ and nine tenths below 183, and the lowest three branches carry 49%. With the bulk crystal's tunnelling, the conductivity within such a grain is 0.51 W/(m K) along a, 0.42 along b and 0.41 along c. Tunnelling isn't calculated again for the mean values without four-phonon scattering, with one isotope of each element and in grains, but is held at 0.23 W/(m K).", "By the fitted force constants, the lowest optical mode at Γ is 40 cm⁻¹, with 52% of its kinetic energy on Ag and 38% on Se (36% on Se2); and the lowest mode of the waves that double the cell, at q = (1/2, 1/2, 1/2), is 23 cm⁻¹, with 71% of its kinetic energy on Ag and 24% on Se (13% on Se2 and 11% on Se1). Under 40 cm⁻¹ the fit can be off by tens of cm⁻¹, and can hide a weak instability.", "At 600 K its phonons are strongly damped. Heat then also shifts their frequencies, which is left out, and can change the value by a third or more.", "A separate calculation of its harmonic spectrum, by frozen waves, found no imaginary mode at its own wavevectors."]}, "run_times": {"this_property": ["Drawing of randomly displaced supercells: 1 s on 4 vCPUs (AMD EPYC).", "r²SCAN single point, 90 runs: from 10 s (40 atoms, 9 k-points) to 36 s (40 atoms, 2×2×2 k-mesh) on 16 vCPUs, summing to 22 min.", "r²SCAN single point, 92 runs: from 16 s (24 atoms, 9 k-points) to 62 s (32 atoms, 9 k-points) on 4 vCPUs, summing to 47 min.", "r²SCAN DFPT permittivity and Born charges with their ground state (8 atoms, 128 k-points, further k-points of its own for the field's response): 68 s on 16 vCPUs (AMD EPYC).", "phono3py and FourPhonon, phonon Boltzmann transport with three-phonon scattering and randomly sampled four-phonon processes, after a fit of force constants to given forces (8 atoms, 1,458 three-phonon q-points): 6.6 min on 16 vCPUs (AMD EPYC).", "Together these used 11 vCPU-hours."]}}